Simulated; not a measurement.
{"formula": "GaAl4P5", "space_group": "Imm2", "property": "point defect", "of": {"defect": "Mg on Ga's site"}, "method": {"name": "HSE06 supercell at one k-point, with the atoms held where r²SCAN left them after a search in PBEsol, and corrected for its size", "program": "VASP 6.6.1, with our DFT code for the band gap and the permittivities, and pydefect 0.10.1 for the correction", "known_error": "Only two deep acceptors' levels were checked, which were 0.06 and 0.13 eV deeper than measured; it binds localised holes less deeply than our study in r²SCAN, by up to 2 eV in the widest gaps."}, "notes": ["Charges from +1 to −1 were calculated, in a supercell of 50 atoms whose images lie 9.5 Å apart. There, at one mean-value k-point, away from Γ, VASP relaxed seven defect structures with PBEsol, and then, with r²SCAN, the best at each charge that the defect held. A relaxation stops, often at its first step in the second functional, once it is predicted to gain under 4 meV more in the first or 8 meV in the second, and that gain is counted. One that runs out of steps may have up to 50 meV left. The size correction (after Kumagai and Oba) uses a static permittivity of 9.9.", "Only the nearest neighbours are listed, so longer bonds may be left out.", "The remaining notes are on the crystal's structure and ground state.", "The gap in r²SCAN is typically 20 to 30% too narrow, by our tests."], "structure": {"cell": {"a": 3.873, "b": 19.354, "c": 5.471}, "sites": [["Ga", "2a", 0, 0, 0], ["Al", "4d", 0, 0.1998, 0.0002], ["Al", "4d", 0, 0.4002, 0], ["P", "2b", 0, 0.5, 0.7497], ["P", "4d", 0, 0.0999, 0.7497], ["P", "4d", 0, 0.3, 0.7502]], "relaxed_in": "r²SCAN", "starting_structure": "a guess, made by putting other elements into another crystal's structure, and relaxing or resizing it with learned potentials"}, "values": {"host_band_gap_eV": 2.27, "stable_charges": [0, -1], "further_charges_may_be_stable": true, "transition_levels": [{"charges": "0/-1", "above_valence_band_eV": 0.14, "below_conduction_band_eV": 2.13}]}, "ground_state": {"method": "r²SCAN", "program": "our DFT code", "energy_above_hull_meV_per_atom": 2, "magnetic_order": "none"}, "notes_on_the_results": {"notes": ["VASP then ran HSE06 on two of the defect's structures and on the perfect cell, with the atoms held. Those are the states that were stable in r²SCAN or might become so, and the hybrid hasn't tested any other charge. The valence-band top is the perfect cell's highest level, moved by r²SCAN's step from its k-point to the true top, and the gap of 2.3 eV is HSE06's by our DFT code.", "As the Fermi level rises through the gap, the defect's charge goes from 0 to −1. (0/−1) lies 0.14 eV above the valence-band top and 2.13 eV below the conduction-band bottom. No positive state was found to be stable in the gap (but no starting structure put a second hole into the first one's distortion).", "Counting from the valence-band top, the study from r²SCAN's energies, in the same gap, has (0/−1) at 0.28 eV. That study's energy at a charge of 0 isn't plain r²SCAN's, whose self-interaction tends to spread a carrier. The trapped hole's energy is taken from its orbital, as calculated in the same structure without that carrier.", "At a charge of −1, it has 4 P at 2.47 Å, where Ga had 4 P at 2.37 Å. At a charge of 0, with one unpaired electron and 44% of the atoms' spin on one P, it has 4 P at 2.43 to 2.73 Å, where Ga had 4 P at 2.37 Å."]}, "run_times": {"this_property": ["Our DFT code, r²SCAN single point (10 atoms, 48 k-points): 7 s on 4 vCPUs (AMD EPYC).", "Our DFT code, HSE06 single point with band energies (10 atoms, 64 k-points, bands at 2 k-points): 63 s on 16 vCPUs (AMD EPYC).", "Our DFT code, r²SCAN single point with band energies (10 atoms, 144 k-points, bands at 4 k-points): 11 s on 4 vCPUs (AMD EPYC).", "Our DFT code, r²SCAN DFPT Γ-point phonons, permittivity and Born charges with their ground state (10 atoms, 80 k-points, further k-points of its own for the field's response): 35 s on 16 vCPUs (AMD EPYC).", "pydefect, finite-size charge corrections, 10 runs: 2 s each on 4 vCPUs, summing to 20 s.", "Its runs, timed or not, include those on the perfect crystal, and the semilocal search for the defect's structures."]}}